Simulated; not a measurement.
{"formula": "Ba5V3O12F", "space_group": "P6_3/m", "property": "electric field gradients and quadrupole couplings", "method": {"name": "r²SCAN", "program": "dft", "known_error": "In our tests on 74 crystals, 83 quadrupole couplings of various elements lay typically 10% from the measured ones, and within 25% four times in five, though small ones can be far off."}, "notes": ["The gradients are for atoms at rest. Vzz is the tensor's principal value of largest size. A coupling is the size of eQVzz/h, for the isotope's tabulated quadrupole moment Q (Stone, IAEA, INDC(NDS)-0833, 2021). A site's number counts its element's sites in the structure's order.", "The remaining notes are on the crystal's structure and ground state.", "In our tests on thirteen oxides of pentavalent V, the gap in r²SCAN was from 13% narrower than the measured one to 30% wider, and more often wider."], "caution": "Some of these results are doubtful; see the notes after them.", "structure": {"cell": {"a": 10.448, "c": 7.871}, "sites": [["Ba", "4f", "1/3", "2/3", 0.0006], ["Ba", "6h", 0.0151, 0.2552, 0.25], ["V", "6h", 0.4015, 0.3677, 0.25], ["O", "6h", 0.1549, 0.6739, 0.25], ["O", "6h", 0.5339, 0.1249, 0.25], ["O", "12i", 0.0918, 0.3466, 0.5765], ["F", "2a", 0, 0, 0.25]], "relaxed_in": "r²SCAN", "starting_structure": "a calculated one from the Materials Cloud three-dimensional crystals database, as copied in the data set Massive Atomic Diversity"}, "values": {"sites": {"Ba1": {"Vzz_1e21_V_per_m2": -9.71, "asymmetry": 0.0, "isotope": "137Ba", "quadrupole_coupling_size_MHz": 55.4, "highest_NQR_line_MHz": 27.7}, "Ba2": {"Vzz_1e21_V_per_m2": -2.63, "asymmetry": 0.59, "isotope": "137Ba", "quadrupole_coupling_size_MHz": 15.0, "highest_NQR_line_MHz": 7.94}, "V": {"Vzz_1e21_V_per_m2": -2.04, "asymmetry": 0.14, "Vzz_axis": "at right angles to c (towards a neighbouring O)", "isotope": "51V", "quadrupole_coupling_size_MHz": 2.56, "highest_NQR_line_MHz": 0.548}, "O1": {"Vzz_1e21_V_per_m2": -1.25, "asymmetry": 0.95, "isotope": "17O", "quadrupole_coupling_size_MHz": 0.776, "highest_NQR_line_MHz": 0.207}, "O2": {"Vzz_1e21_V_per_m2": 1.49, "asymmetry": 0.24, "isotope": "17O", "quadrupole_coupling_size_MHz": 0.925, "highest_NQR_line_MHz": 0.274}, "O3": {"Vzz_1e21_V_per_m2": -1.29, "asymmetry": 0.46, "isotope": "17O", "quadrupole_coupling_size_MHz": 0.799, "highest_NQR_line_MHz": 0.231}, "F": {"Vzz_1e21_V_per_m2": -0.23, "asymmetry": 0.0}}}, "ground_state": {"method": "r²SCAN", "program": "dft", "energy_above_hull_meV_per_atom": 0, "magnetic_order": "none"}, "notes_on_the_results": {"notes": ["Among the atoms of V, Vzz lies along 3 different directions.", "By Löwdin's projections, V's d orbitals hold 3.31 electrons, and dxy + dx²−y² − (dxz + dyz)/2 − dz² is −0.01, with z along the axis of Vzz. These counts move charge from anions to cations, so they compare only between sites with like neighbours, and to about 0.03 electron. A positive imbalance makes Vzz more positive, but uneven p orbitals, which aren't counted, often outweigh it.", "Where the asymmetry is near 1, Vzz's sign and axis say little."]}, "run_times": {"this_property": ["r²SCAN single point with electric field gradients (42 atoms, 80 k-points): 14 s on 16 vCPUs (AMD EPYC).", "r²SCAN single point (42 atoms, 80 k-points): 21 s on 16 vCPUs (AMD EPYC).", "Together these used 9.3 vCPU-minutes."]}}